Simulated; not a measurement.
{"formula": "ScSe0.5As0.5", "space_group": "Fm-3m", "property": "random alloy", "of": {"alloy": "ScSe1-xAsx", "x": 0.5}, "method": {"name": "r²SCAN on a special quasirandom cell of 60 atoms, at 0 K and without the entropy of mixing", "program": "The DFT code, and icet 4.0 for the arrangement", "known_error": "We have no test on such alloys, and in our tests on eight alloys of two metals, the mixing energy missed the measured or fitted one by 17 meV per atom on average, and by 48 in Cu–Au."}, "notes": ["Neither end member was found to have moments, and the cell was calculated without spin.", "The distances are means over each shared site's 6 nearest atoms.", "The formation energy is relative to hcp Sc (ferromagnetic in r²SCAN, unlike the real metal; the moments lower that metal by about 40 meV per Sc atom), black As (not its usual form) and trigonal Se."], "structure": {"cell": {"a": 5.471}, "sites": [["Sc", "4a", 0, 0, 0], [{"Se": 0.5, "As": 0.5}, "4b", 0.5, 0.5, 0.5]], "relaxed_in": "r²SCAN", "starting_structure": "one between the relaxed ScSe and ScAs, both begun in the structure of ScSe, which is a measured one from the Crystallography Open Database"}, "values": {"mixing_energy_meV_per_atom": -54.8, "interaction_parameter_eV_per_shared_site": -0.439, "formation_energy_eV_per_atom": -1.752, "density_g_per_cm3": 4.94, "volume_Å3_per_atom": 20.47, "volume_above_vegards_law_percent": 0.2, "mean_nearest_neighbour_distances_Å": {"Sc–Se": 2.77, "Sc–As": 2.7}}, "ground_state": {"method": "r²SCAN", "program": "dft", "energy_above_hull_meV_per_atom": 15}, "notes_on_the_results": {"notes": ["Among measured and predicted phases the hull is of Sc2AsSe (P6_3/mmc), and lies 70 meV per atom below the end members in this structure, from which the mixing energy is taken.", "The mixing energy takes the end members on the cell's own k-points, and would be −54.7 meV per atom with them on their usual meshes. In our tests on small cells of metals, the k-points left errors of up to 4 meV per atom in the mixing energy.", "The structure is the supercell's average, in ScSe's symmetry, and the atoms lie up to 0.11 Å from its sites. A learned potential took the relaxation's first steps, and DFT finished it.", "The crystal lies 15 meV per atom above another structure of this formula, one from Alexandria in space group P6_3/mmc. That structure has a formation energy of −1.767 eV per atom and 20.6 Å³ per atom, and is listed with 8 atoms in its primitive cell. On its own mesh of k-points, that structure's gap is zero in r²SCAN."]}, "run_times": {"this_property": ["r²SCAN single point, 8 runs: from 3 s (2 atoms, 6×6×6 k-mesh, spin-polarised) to 6 s (4 atoms, 864 k-points, spin-polarised, light settings) on 4 vCPUs (AMD EPYC), summing to 36 s.", "r²SCAN relaxation, 2 runs (2 atoms): 5 s (13×13×13 k-mesh, 4 steps) and 6 s (17×17×17 k-mesh, 2 steps) on 4 vCPUs (AMD EPYC).", "r²SCAN single point with band energies (2 atoms, 10×10×10 k-mesh, bands at 177 k-points): 4 s on 4 vCPUs (AMD EPYC).", "The learned potential PET-MAD, first guess at the structure, which DFT may not use (2 atoms): 8 s on 4 vCPUs (Intel Xeon).", "r²SCAN single point, 6 runs (2 atoms): from 4 s (6×6×6 k-mesh, spin-polarised) to 17 s (2,880 k-points) on 4 vCPUs (Intel Xeon), summing to 54 s.", "r²SCAN single point (60 atoms, 96 k-points): 4.5 min on 16 vCPUs (Intel Xeon).", "r²SCAN relaxation, 2 runs (2 atoms, 4 steps): 7 s (13×13×13 k-mesh) and 10 s (17×17×17 k-mesh) on 4 vCPUs (Intel Xeon).", "r²SCAN relaxation (60 atoms, 36 k-points, 4 steps): 3.1 min on 16 vCPUs (Intel Xeon).", "r²SCAN single point with band energies (2 atoms, 10×10×10 k-mesh, bands at 177 k-points): 6 s on 4 vCPUs (AMD EPYC).", "The learned potential PET-MAD, relaxations of the shaken end members, with the choice of their supercell (60 atoms): 23 s on 4 vCPUs (AMD EPYC).", "icet and the learned potential PET-MAD, search for a special quasirandom structure, and its relaxation to start DFT from (60 atoms): 33 s on 4 vCPUs (AMD EPYC).", "Together these used 2.2 vCPU-hours.", "Its runs, timed or not, include those on its pure end members."]}}